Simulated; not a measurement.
{"series": "Ions by the loss of OH2 from AlClₙ(OH2), in the gas", "what_changes": "the number of Cl ligands, n", "about": "These values are gathered from the members' own records, and the series may have further members that aren't given here. A pair of members is compared in the methods that have both. The methods disagree on it if two put it in opposite orders, each by more than any stated margin, and it's otherwise too close to tell if one is within that margin. Signs are counted likewise. A percentage is null where the mean size is within the margin. Agreement between methods doesn't show that they're right.", "quantities": [{"quantity": "the threshold at 0 K of dissociative ionisation, in eV", "methods_and_checks": ["A threshold is the least energy that an electron has to bring for the parts at rest, with no barrier or resonance calculated, and a negative one means that the step gives out energy. Single points in PySCF, in a triple-zeta basis with diffuse functions (quadruple zeta for CCSD(T)), on ωB97X-D3(BJ) structures, with a shared spin–orbit shift and, unless the value is vertical, zero-point energy. A member may never have been made. Each ion has the lowest form that any start reached. Other isomers weren't searched for, and may lie lower. The check that follows covers only the members that are marked as within it. On 16 measured thresholds of dissociative ionisation (of halomethanes, three hydrides and three carbonyls), ωB97M-V is off by a mean of 0.25 eV (2.1%), which passes the limit of 3% that was set beforehand, as do its trends."], "members": [{"member": "e⁻ + Al(OH2) → Al⁺ + H2O + 2 e⁻", "note": "Al(OH2) keeps 1 imaginary mode, of up to 121i cm⁻¹, which pushing the atoms that way didn't remove.", "ωB97M-V": 5.97, "PBE0-D3(BJ)": 6.46, "r²SCAN-D4": 6.52, "B2GP-PLYP-D3(BJ)": 6.18, "CCSD(T)": 6.28}, {"member": "e⁻ + AlCl(OH2) → AlCl⁺ + H2O + 2 e⁻", "ωB97M-V": 9.6, "PBE0-D3(BJ)": 9.46, "r²SCAN-D4": 9.31, "B2GP-PLYP-D3(BJ)": 9.42, "CCSD(T)": 9.52}, {"member": "e⁻ + AlCl2(OH2) → AlCl2⁺ + H2O + 2 e⁻", "ωB97M-V": 8.53, "PBE0-D3(BJ)": 8.76, "r²SCAN-D4": 8.81, "B2GP-PLYP-D3(BJ)": 8.6, "CCSD(T)": 8.64}, {"member": "e⁻ + AlCl3(OH2) → AlCl3⁺ + H2O + 2 e⁻", "ωB97M-V": 12.51, "PBE0-D3(BJ)": 12.3, "r²SCAN-D4": 12.26, "B2GP-PLYP-D3(BJ)": 12.49, "CCSD(T)": 12.65}], "agreement": {"margin": 0.05, "all methods": {"on_each_member's_sign": {"agree": 4, "disagree": 0}, "on_each_pair's_order": {"agree": 6, "disagree": 0}}, "PBE0-D3(BJ) against ωB97M-V": {"on_each_member's_sign": {"agree": 4, "disagree": 0}, "on_each_pair's_order": {"agree": 6, "disagree": 0}, "mean_difference": 0.0925, "mean_absolute_difference_as_percent_of_the_mean_size": 2.9, "mean_absolute_difference_in_changes_between_members_as_percent_of_their_mean_size": 11.9}, "r²SCAN-D4 against ωB97M-V": {"on_each_member's_sign": {"agree": 4, "disagree": 0}, "on_each_pair's_order": {"agree": 6, "disagree": 0}, "mean_difference": 0.0725, "mean_absolute_difference_as_percent_of_the_mean_size": 3.7, "mean_absolute_difference_in_changes_between_members_as_percent_of_their_mean_size": 14.7}, "B2GP-PLYP-D3(BJ) against ωB97M-V": {"on_each_member's_sign": {"agree": 4, "disagree": 0}, "on_each_pair's_order": {"agree": 6, "disagree": 0}, "mean_difference": 0.02, "mean_absolute_difference_as_percent_of_the_mean_size": 1.3, "mean_absolute_difference_in_changes_between_members_as_percent_of_their_mean_size": 6.1}, "CCSD(T) against ωB97M-V": {"on_each_member's_sign": {"agree": 4, "disagree": 0}, "on_each_pair's_order": {"agree": 6, "disagree": 0}, "mean_difference": 0.12, "mean_absolute_difference_as_percent_of_the_mean_size": 1.7, "mean_absolute_difference_in_changes_between_members_as_percent_of_their_mean_size": 5.8}}}, {"quantity": "the threshold at 0 K of dissociative attachment, with the electron on what remains, in eV", "methods_and_checks": ["A threshold is the least energy that an electron has to bring for the parts at rest, with no barrier or resonance calculated, and a negative one means that the step gives out energy. Single points in PySCF, in a triple-zeta basis with diffuse functions (quadruple zeta for CCSD(T)), on ωB97X-D3(BJ) structures, with a shared spin–orbit shift and, unless the value is vertical, zero-point energy. A member may never have been made. Each ion has the lowest form that any start reached. Other isomers weren't searched for, and may lie lower. Thresholds of attachment aren't checked against measurements."], "members": [{"member": "e⁻ + Al(OH2) → Al⁻ + H2O", "note": "Al(OH2) keeps 1 imaginary mode, of up to 121i cm⁻¹, which pushing the atoms that way didn't remove.", "ωB97M-V": -0.01, "PBE0-D3(BJ)": -0.13, "r²SCAN-D4": -0.22, "B2GP-PLYP-D3(BJ)": 0.0, "CCSD(T)": -0.12}, {"member": "e⁻ + AlCl(OH2) → AlCl⁻ + H2O", "ωB97M-V": 0.3, "PBE0-D3(BJ)": 0.06, "r²SCAN-D4": 0.01, "B2GP-PLYP-D3(BJ)": 0.19, "CCSD(T)": 0.13}, {"member": "e⁻ + AlCl2(OH2) → AlCl2⁻ + H2O", "ωB97M-V": -1.63, "PBE0-D3(BJ)": -1.41, "r²SCAN-D4": -1.23, "B2GP-PLYP-D3(BJ)": -1.46, "CCSD(T)": -1.53}, {"member": "e⁻ + AlCl3(OH2) → AlCl3⁻ + H2O", "ωB97M-V": -0.12, "PBE0-D3(BJ)": -0.34, "r²SCAN-D4": -0.33, "B2GP-PLYP-D3(BJ)": -0.21, "CCSD(T)": -0.22}], "agreement": {"margin": 0.05, "all methods": {"on_each_member's_sign": {"agree": 2, "disagree": 0, "too_close_to_tell": 2}, "on_each_pair's_order": {"agree": 6, "disagree": 0}}, "PBE0-D3(BJ) against ωB97M-V": {"on_each_member's_sign": {"agree": 3, "disagree": 0, "too_close_to_tell": 1}, "on_each_pair's_order": {"agree": 6, "disagree": 0}, "mean_difference": -0.09, "mean_absolute_difference_as_percent_of_the_mean_size": 38.8, "mean_absolute_difference_in_changes_between_members_as_percent_of_their_mean_size": 25.1}, "r²SCAN-D4 against ωB97M-V": {"on_each_member's_sign": {"agree": 2, "disagree": 0, "too_close_to_tell": 2}, "on_each_pair's_order": {"agree": 6, "disagree": 0}, "mean_difference": -0.0775, "mean_absolute_difference_as_percent_of_the_mean_size": 53.9, "mean_absolute_difference_in_changes_between_members_as_percent_of_their_mean_size": 35.1}, "B2GP-PLYP-D3(BJ) against ωB97M-V": {"on_each_member's_sign": {"agree": 3, "disagree": 0, "too_close_to_tell": 1}, "on_each_pair's_order": {"agree": 6, "disagree": 0}, "mean_difference": -0.005, "mean_absolute_difference_as_percent_of_the_mean_size": 18.4, "mean_absolute_difference_in_changes_between_members_as_percent_of_their_mean_size": 15.9}, "CCSD(T) against ωB97M-V": {"on_each_member's_sign": {"agree": 3, "disagree": 0, "too_close_to_tell": 1}, "on_each_pair's_order": {"agree": 6, "disagree": 0}, "mean_difference": -0.07, "mean_absolute_difference_as_percent_of_the_mean_size": 23.3, "mean_absolute_difference_in_changes_between_members_as_percent_of_their_mean_size": 13.9}}}]}